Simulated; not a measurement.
{"formula": "CaLa3Co8P8", "space_group": "P4/mmm", "property": "electric field gradients and quadrupole couplings", "method": {"name": "r²SCAN", "program": "dft", "known_error": "In our tests on 74 crystals, none a known magnet or with a U, 83 quadrupole couplings lay typically 10% from the measured ones, but small ones can be far off, and in four salts with nearly degenerate d orbitals Fe's Mössbauer splittings were mostly 1.6 to 3 times too large."}, "notes": ["The gradients are for atoms at rest. Vzz is the tensor's principal value of largest size. A coupling is the size of eQVzz/h, for the isotope's tabulated quadrupole moment Q (Stone, IAEA, INDC(NDS)-0833, 2021). A site's number counts its element's sites in the structure's order.", "The remaining notes are on the crystal's structure and ground state.", "r²SCAN can give a metal moments that are too large, or that the real one lacks, and can choose the wrong order."], "caution": "The crystal's structure or ground state is in some doubt; see the notes after the results.", "values": {"sites": {"Ca": {"Vzz_1e21_V_per_m2": -0.77, "asymmetry": 0.0, "isotope": "43Ca", "quadrupole_coupling_size_MHz": 0.763, "highest_NQR_line_MHz": 0.163}, "La1": {"Vzz_1e21_V_per_m2": -2.69, "asymmetry": 0.0, "isotope": "139La", "quadrupole_coupling_size_MHz": 13.4, "highest_NQR_line_MHz": 2.88}, "La2": {"Vzz_1e21_V_per_m2": -2.83, "asymmetry": 0.0, "isotope": "139La", "quadrupole_coupling_size_MHz": 14.1, "highest_NQR_line_MHz": 3.02}, "Co1": {"Vzz_1e21_V_per_m2": -1.84, "asymmetry": 0.03, "Vzz_axis": "along c", "isotope": "59Co", "quadrupole_coupling_size_MHz": 18.7, "highest_NQR_line_MHz": 4.01}, "Co2": {"Vzz_1e21_V_per_m2": -1.59, "asymmetry": 0.01, "Vzz_axis": "along c", "isotope": "59Co", "quadrupole_coupling_size_MHz": 16.1, "highest_NQR_line_MHz": 3.45}, "P1": {"Vzz_1e21_V_per_m2": 1.88, "asymmetry": 0.0}, "P2": {"Vzz_1e21_V_per_m2": 1.94, "asymmetry": 0.0}, "P3": {"Vzz_1e21_V_per_m2": 5.95, "asymmetry": 0.0}, "P4": {"Vzz_1e21_V_per_m2": 1.87, "asymmetry": 0.0}}}, "structure": {"cell": {"a": 3.818, "c": 21.24}, "sites": [["Ca", "1a", 0, 0, 0], ["La", "1b", 0, 0, 0.5], ["La", "2h", 0.5, 0.5, 0.2427], ["Co", "4i", 0, 0.5, 0.113], ["Co", "4i", 0, 0.5, 0.3711], ["P", "2g", 0, 0, 0.1649], ["P", "2g", 0, 0, 0.3192], ["P", "2h", 0.5, 0.5, 0.0611], ["P", "2h", 0.5, 0.5, 0.4228]], "relaxed_in": "r²SCAN", "starting_structure": "a guess, made by putting other elements into another crystal's structure, and relaxing or resizing it with learned potentials"}, "ground_state": {"method": "r²SCAN", "program": "dft", "energy_above_hull_meV_per_atom": 0, "magnetic_order": "ferrimagnetic", "kind_of_order_is_decided_in_this_method": false}, "notes_on_the_results": {"notes": ["By Löwdin's projections, Co1's d orbitals hold 8.00 electrons, and dxy + dx²−y² − (dxz + dyz)/2 − dz² is −0.17, with z along the axis of Vzz; Co2's d orbitals hold 7.97 electrons, and dxy + dx²−y² − (dxz + dyz)/2 − dz² is −0.15, with z along the axis of Vzz. These counts move charge from anions to cations, so they compare only between sites with like neighbours, and to about 0.03 electron. A positive imbalance makes Vzz more positive, but uneven p orbitals, which aren't counted, often outweigh it.", "At Ca, La1, La2, P1, P2, P3 and P4, a coarser mesh of k-points may change the gradient by up to a quarter, or by 0.04 × 10²¹ V/m² where it is small.", "The gradients are those of the magnetic state, whose order, uneven filling of the orbitals or slight distortion can give a site a gradient or an asymmetry that the structure's symmetry forbids. Where it makes a site's atoms differ, the largest is given. Vzz runs from −1.59 to −1.48 at Co2, from −2.83 to −2.68 at La2, from +1.79 to +1.88 at P1 and from +1.88 to +1.94 at P2. An NQR line leaves out the hyperfine field of that order, which would split it.", "The remaining notes are on the crystal's structure and ground state.", "The magnetic order is undecided, since the lowest states are too close to rank with confidence."]}, "run_times": {"this_property": ["r²SCAN single point with electric field gradients, 2 runs (20 atoms, spin-polarised): 86 s (324 k-points) and 2.5 min (576 k-points) on 16 vCPUs (AMD EPYC).", "r²SCAN single point (20 atoms, 392 k-points, spin-polarised): 2.4 min on 16 vCPUs (AMD EPYC).", "Together these used 1.7 vCPU-hours."]}}